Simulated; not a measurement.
{"formula": "RbZn13", "space_group": "Fm-3c", "property": "orbital make-up of the electronic states", "method": {"name": "r²SCAN, with Löwdin's projections of the states", "program": "our DFT code", "known_error": "In our tests on 61 crystals, our DFT code and VASP agreed within 0.05 eV on a centre and 1 point on a share nine times in ten, but another choice of orbitals often changes a share by 10 to 60% of itself, and typically moves a centre by 0.1 eV, or by 0.3 for an early metal's d and 0.7 for a metal's p."}, "notes": ["Our DFT code projects the states on free atoms' orbitals, made orthogonal by Löwdin's method, and our own script averages over energy, so counts and shares are approximate.", "A shell's centre is the mean energy of the middle 80% of its filled states, over all its element's atoms, and its marks are the means around their 10% and 90% points. Its count includes its share of the bonds, so a formally empty shell has one too.", "In our tests against measurement (in arXiv:1505.05245 and arXiv:2007.11150), r²SCAN put the d states of Zn and Cd 1.6 to 3.2 eV too high.", "Energies are from the Fermi level, and states are counted down to −17 eV. A shell may have gaps between its marks, so its centre is a mean and needn't be a level. Weight in a distant band can pull a mark far out, and the centre too.", "Densities of states are of both spins, and are converged to about 5%, except beside narrow peaks and in dips. Those at the Fermi level are averaged over about 0.1 eV, so beside a steep edge they take in its tail.", "The empty d shell of Rb isn't projected on, though those of Ca, Sr and Ba are. So the other atoms' figures take in part of that weight, and can read up to about a fifth higher than they would beside one of those three.", "These states are calculated without spin–orbit coupling, which would split Rb 4p."], "caution": "Some of these results are doubtful; see the notes after them.", "values": {"filled_shells": {"Rb 4p": {"electrons_per_atom": 6.0, "centre_eV": -11.61, "lower_mark_eV": -11.7, "upper_mark_eV": -11.1}, "Zn 3d": {"electrons_per_atom": 10.0, "centre_eV": -7.73, "lower_mark_eV": -8.5, "upper_mark_eV": -7.2}}, "states_at_the_fermi_level_per_eV_per_atom": 0.14, "mean_states_per_eV_per_atom_in_ranges_from_the_fermi_level": {"−1.5 to 0 eV": 0.29, "−0.3 to 0 eV": 0.19, "0 to 0.3 eV": 0.13, "0 to 1.5 eV": 0.21}, "shares_at_the_fermi_level_percent": {"Zn 3d": 2, "the rest": 98}, "states_at_the_fermi_level_per_eV_per_atom_of_its_element": {"Zn 3d": 0.002}}, "structure": {"cell": {"a": 12.212}, "sites": [["Rb", "8a", 0.25, 0.25, 0.25], ["Zn", "8b", 0, 0, 0], ["Zn", "96i", 0, 0.1183, 0.1797]], "relaxed_in": "r²SCAN", "starting_structure": "a calculated one from the Materials Project"}, "ground_state": {"method": "r²SCAN", "program": "our DFT code", "energy_above_hull_meV_per_atom": 0, "magnetic_order": "none"}, "notes_on_the_results": {"notes": ["Within 1.5 eV of the Fermi level the density of states, per eV and atom and averaged over about 0.1 eV, is highest (0.40) at −0.75 eV. Within 1.5 eV of the Fermi level it is lowest (0.12) at +0.30 eV.", "The rest of the states lies in shells that aren't named, such as most elements' outer s, or in no orbital, as between the atoms. At the Fermi level it is so large that the named shells are a poor description. Most metals' empty p shells aren't projected on, so their neighbours' counts and shares take in part of that weight."]}, "run_times": {"this_property": ["Our DFT code, r²SCAN single point with density of states (28 atoms, 5×5×5 k-mesh, 10×10×10 k-mesh for the density of states): 33 s on 16 vCPUs (AMD EPYC)."]}}